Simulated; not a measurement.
{"property": "binding of a point defect to a dislocation", "host": "InP", "host_structure": "zinc-blende", "dislocation": "90° Shockley partial", "burgers_vector": "1/6⟨112⟩, 2.41 Å long", "line": "⟨110⟩", "glide_plane": "{111}", "core": "P core", "form": "glide set, with the double-period reconstruction", "defect": "Si in place of P", "series": ["Substitutes for P, and its vacancy, at the 90° Shockley partial (P core; double period) in InP, by defect", "Si in place of P at the dislocations of InP, by dislocation"], "definition": "The defect's energy in the perfect crystal less that at its best place found at the core, each over the same cell without it, so that a positive value means attraction. The defect is defined by the atoms added and removed, and may take any shape. The main value has the Fermi level at the middle of each method's own gap, and on each side the charge that HSE06 makes stable there, among those found. The cores' own bands keep their filling.", "cell": "A periodic cell of 576 atoms, 16.7 Å long along the line, has two straight dislocations of opposite sign, joined by a ribbon of intrinsic stacking fault. Each lies 20 Å from the nearest other, and the cell was strained to cancel its mean stress, except along the line. The two cores are chemically unlike, and can carry opposite charges, which shifts each one's electrostatic potential. One dislocation takes the defect.", "method": "Plane-wave PAW DFT in our DFT code, at 0 K, with no vibrations or spin–orbit coupling. Every run has a cutoff of 330 eV (the middle of its fade, and below the program's default for many elements) and Gaussian smearing of 0.01 eV. r²SCAN relaxed the structures, at its own lattice. The values in HSE06 and a dielectric-dependent r²SCAN hybrid (10.3% exact exchange, which is 1/ε∞ in r²SCAN) are single points on those. Each supercell's energy follows our DFT code's search for lower electronic states, magnetic ones included. The reference is a perfect supercell of 576 atoms with the same length along the line. Forces are under 0.02 eV/Å, at the k-point (¼, ¼, ¼). Charged cells have Kumagai and Oba's correction, with r²SCAN's static permittivity (a mean of 12.7), and the two cells are aligned by the potential at the atoms farthest from the cores. A charge counts only where our own test finds its carriers bound to the defect, and not spread through the cell or along a core. A carrier that only a hybrid's own relaxation would trap is missed.", "search": "At the core the learned potential PET-MAD made 66 relaxations, from unlike sites and from random leaps. At each charge of the main search another learned potential relaxed 46 starts. DFT relaxed 12 structures: the lowest of those and some sites picked for their strain or bonding, and at other charges its own lowest and some with a bond opened. The perfect crystal was searched likewise, with 5 in DFT.", "known_errors": "This kind of calculation missed its small check against measurements. In Si, r²SCAN binds neutral O 44% and neutral B 90% more strongly than measured, and neutral Au 53% more weakly, though measurements average over sites. A weaker check of sites, mostly against images of nitride alloys, passed with 9 of 10: in eight cases in GaN, AlN and diamond (four from one experiment) r²SCAN puts the solute on the observed side of the core, as its size alone would, and in GaN it picks the dislocation that gathers more Al, but not the one that gathers more Mg. Binding energies in other hosts, and the charge levels, are unchecked. In 15 repeats, a cell with 1.8 times the atoms changed r²SCAN's binding by 0.025 eV (3%) on average, and by up to 0.08 eV (20%) for a charged dopant in GaAs. In 5, a longer line changed it by 0.016 eV (1%) on average. In 29 random cases, two searches from different seeds, one twice as wide and neither with exchanges of atoms, gave main values within 0.05 eV in 25. For a vacancy and an interstitial in SiC they differed by 0.6 and 0.7 eV (19 and 66%). In 6 cases the energy at some charge differed by over 0.1 eV, so the other charges and the levels are less sure. On 67 bindings in 14 semiconductors, r²SCAN in VASP differed by 0.024 eV (2%) on average, and at most by 0.18 eV (43%), for Cu in InP. That leaves out five in which VASP ended in another spin state, and those in which it gave no value. In 58 tests of r²SCAN, PBEsol and RPBE on small cells, these settings gave forces within 0.5% of those at 600 eV with the default cores.", "doubts": ["A charged defect's binding here includes the electrostatic potential of a charged line, which depends on the distance to the other core, and in a real crystal on its screening."], "charge": {"at_the_core": -1, "in_the_perfect_crystal": -1}, "binding_energy_eV": {"r²SCAN": 1.08, "HSE06": 1.11, "dielectric-dependent r²SCAN hybrid": 1.12}, "agreement": "All find attraction. They span 0.04 eV, or 4% of their mean size.", "by_charge": {"+1": {"r²SCAN at the core": "changes the other dislocation's bonds, probably by passing carriers to it", "r²SCAN in the perfect crystal": "leaves holes in a band"}, "0": {"r²SCAN at the core": "leaves holes in a band", "r²SCAN in the perfect crystal": "4 In at 2.54–2.57 Å, 1.0 μB"}, "−1": {"r²SCAN at the core": "1 P + 3 In at 2.30–2.64 Å, 0.0 μB", "r²SCAN in the perfect crystal": "4 In at 2.53 Å, 0.0 μB", "binding_eV": {"r²SCAN": 1.08, "HSE06": 1.11}}}, "charge_levels": {"about": "Transitions between the charges that count, in eV above the perfect crystal's valence edge, so with no shallow, hydrogen-like ones. HSE06 has only the charges that r²SCAN makes stable in or near its gap, at the core or in the crystal. The core's are given only within the window in which the clean core stays neutral, as judged by the clean array's bands and by opening a bond to trap two carriers. Here it's narrowed by a deeper trap, which separate runs found by relaxing a guest's charged form without the guest.", "r²SCAN": {"crystal's_gap": 1.03, "in_the_perfect_crystal": {"0/−1": 0.08}, "window": [0.49, 0.97], "at_the_core": "none found", "binding_eV_with_the_Fermi_level_at_the_window's_ends": [1.08, 1.08]}, "HSE06": {"crystal's_gap": 1.36, "in_the_perfect_crystal": {"0/−1": 0.14}, "window": [0.55, 1.23], "at_the_core": "none found", "binding_eV_with_the_Fermi_level_at_the_window's_ends": [1.11, 1.11]}}, "by_place": {"about": "r²SCAN's binding at each unlike place that it relaxed, with the charge −1 there and in the perfect crystal.", "columns": ["x from the core's middle (Å)", "y", "the clean site's volume (% over the crystal's)", "nearest atoms", "binding (eV)"], "rows": [[-0.8, -0.1, -4.6, "1 P + 3 In at 2.30–2.64 Å", 1.08], [1.0, -0.1, -5.8, "1 P + 3 In at 2.30–2.62 Å", 1.07], [3.0, -0.1, -2.0, "1 P + 3 In at 2.30–2.62 Å", 0.86], [0.2, 3.4, 5.4, "4 In at 2.56–2.60 Å", 0.48], [-9.6, 10.3, 0.1, "4 In at 2.53–2.54 Å", 0.03, "between the dislocations"], [-2.4, -3.6, -5.9, "4 In at 2.48–2.50 Å", -0.1]]}, "structures_in_r²SCAN": {"about": "Of the main states. Atoms are given in Å from the guest, with z along the line, and at the core y normal to {111}. The crystal's nearest neighbours are 2.56 Å apart. A Löwdin charge depends on its basis, and suits only a comparison of the two places.", "clean_core": {"period_ang": 8.35, "in_8.35_ang_of_line": {"rings_of_3_4_5_or_7_atoms": {"5": 4, "7": 8}, "atoms_without_their_four_usual_neighbours": {"P bonded to 3 In and 1 P": 4}}, "shortest_and_longest_bonds_ang": {"In–P": [2.49, 2.71], "P–P": [2.24, 2.24]}, "least_and_greatest_bond_angle_deg": [92, 133]}, "at_the_core": {"ang_from_the_core's_middle": 0.8, "side": "level with its middle", "clean_site's_Voronoi_volume_percent_over_the_crystal's": -4.6, "clean_site's_neighbours": {"In": 3, "P": 1}, "electron's_potential_energy_at_the_clean_site_over_the_far_atoms'_eV": -0.92, "nearest_atoms": "1 P + 3 In at 2.30–2.64 Å", "ang_off_its_site": 0.03, "host_atoms_that_moved_over_0.3_bonds": 0, "Lowdin_charge_e": -0.07, "moment_added_to_the_cell_muB": 0.0, "charge_correction_eV": 0.05, "atoms": ["Si 0.00 0.00 0.00", "P -2.15 -0.01 0.82", "In 1.58 1.06 1.68", "In 0.69 -2.43 -0.68", "In 0.15 1.06 -2.41", "In -3.41 1.04 -1.13", "In -2.67 -2.50 1.07", "P -2.16 0.13 -3.16", "P -1.59 -3.46 -0.99", "P 1.00 3.59 1.28", "P 3.90 0.14 1.01", "P 1.95 -3.38 1.31", "In 0.96 -2.45 3.46", "P 1.73 0.02 4.11", "In -3.13 1.05 3.01", "In -0.36 4.39 -0.82", "P 1.67 0.03 -4.25"]}, "in_the_perfect_crystal": {"nearest_atoms": "4 In at 2.53 Å", "ang_off_its_site": 0.0, "host_atoms_that_moved_over_0.3_bonds": 0, "Lowdin_charge_e": -0.29, "moment_added_to_the_cell_muB": 0.0, "charge_correction_eV": 0.05, "atoms": ["Si 0.00 0.00 0.00", "In -1.20 0.84 2.07", "In -1.19 0.85 -2.07", "In 2.39 0.84 0.00", "In 0.00 -2.53 0.00", "P -0.01 0.01 4.19", "P -0.01 0.01 -4.19", "P 2.44 3.42 0.00", "P -3.63 0.01 -2.11", "P -2.41 -3.44 0.00", "P 1.21 -3.44 2.09", "P -1.22 3.42 2.11", "P -3.63 0.01 2.11", "P -1.22 3.42 -2.11", "P 3.64 0.01 -2.09", "P 1.21 -3.44 -2.09", "P 3.64 0.01 2.09"]}}, "run_times": ["r²SCAN relaxation of the host alone in the dipole's cell, with a search for lower electronic states, in our DFT code (576 atoms): 53 s on one H100.", "a search of a defect's sites and shapes, with the learned potential PET-MAD, 2 runs (576 atoms): 136 to 261 s each on 16 vCPUs (AMD EPYC, Intel Xeon).", "r²SCAN relaxation of the defect in the dipole's cell, with a search for lower electronic states, in our DFT code, 12 runs (576 atoms): 49 to 497 s each on one H100.", "relaxations with a learned potential, and not DFT, 6 runs (576 atoms): 5 to 12 s each on one shared H100.", "HSE06 single point of the defect in the dipole's cell, with a search for lower electronic states, in our DFT code (576 atoms): 115 s on one H100.", "HSE06 single point of the host alone in the dipole's cell, with a search for lower electronic states, in our DFT code (576 atoms): 114 s on one H100.", "r²SCAN relaxation of carriers that the clean core traps, in the dipole's cell, with a search for lower electronic states, in our DFT code (576 atoms): 789 s on one H100.", "r²SCAN relaxation of carriers that the clean core traps, in the dipole's cell, with a search for lower electronic states, in our DFT code (576 atoms): 63 s on one H200.", "HSE06 single point of carriers that the clean core traps, in the dipole's cell, with a search for lower electronic states, in our DFT code (576 atoms): 121 s on one H100.", "dielectric-dependent r²SCAN hybrid single point of the defect in the dipole's cell, with a search for lower electronic states, in our DFT code (576 atoms): 166 s on one H100.", "dielectric-dependent r²SCAN hybrid single point of the host alone in the dipole's cell, with a search for lower electronic states, in our DFT code (576 atoms): 139 s on one H200.", "r²SCAN relaxation of the host alone in the perfect supercell, with a search for lower electronic states, in our DFT code (576 atoms): 46 s on one H100.", "r²SCAN relaxation of the defect in the perfect supercell, with a search for lower electronic states, in our DFT code, 5 runs (576 atoms): 54 to 109 s each on one H100.", "HSE06 single point of the defect in the perfect supercell, with a search for lower electronic states, in our DFT code, 2 runs (576 atoms): 117 to 177 s each on one H100.", "HSE06 single point of the host alone in the perfect supercell, with a search for lower electronic states, in our DFT code (576 atoms): 111 s on one H200.", "dielectric-dependent r²SCAN hybrid single point of the defect in the perfect supercell, with a search for lower electronic states, in our DFT code (576 atoms): 161 s on one H100.", "dielectric-dependent r²SCAN hybrid single point of the host alone in the perfect supercell, with a search for lower electronic states, in our DFT code (576 atoms): 148 s on one H200."]}